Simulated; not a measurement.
{"property": "formation energy and charge levels of a defect in a 2D semiconductor or insulator", "host": "monolayer MoS₂ (2H)", "formula": "MoS2", "defect": "P on a site of S beside a vacancy on a site of S in the same plane of atoms", "symbol": "P_S–v_S", "series": ["Atoms on a site of S, beside a vacancy on a site of S in the same plane of atoms, in monolayer MoS₂, with what is put in changing", "Monolayers with P on the site of an anion beside a vacancy on the site of an anion in the same plane of atoms, with the host changing"], "method": "Plane-wave PAW DFT in our DFT code, on a free-standing monolayer that repeats only in its plane, with no symmetry and no vibrations. r²SCAN+rVV10 made 67 rough relaxations in a cell of 48 sites at one k-point, from different sites, remade bonds, random moves and net spins, and from the lowest neutral shapes among 120 relaxations in the learned potential PET-MAD and in another. r²SCAN+rVV10 relaxed the lowest few at each charge in the main cell of 108 sites at Γ, and HSE06, which has no dispersion here, relaxed the lowest few of those, and each charge's shape at the next. r²SCAN+rVV10 also tried HSE06's lowest. rev-vdW-DF2 relaxed only r²SCAN+rVV10's lowest, or failing that HSE06's. Each of these three functionals has its own lattice, which is held. Forces were brought under 0.025 eV/Å. The charges from −2 to +2 were tried. The screened hybrid is a single point on HSE06's structure. It is r²SCAN with a share of exact exchange that follows the sheet's calculated screening, from 6% at short range to 100% at long range. Spin–orbit coupling is only in the values that name it, which are single points with any moment along the normal. Each listed charge's lowest state in the main cell was tested by our DFT code's search for lower electronic states. A charged cell is corrected to a lone defect by our own form of the dielectric-slab correction (after Komsa and others, Phys. Rev. X 4, 031044), with r²SCAN+rVV10's static polarisabilities and the far atoms' potentials.", "lab_check_and_known_error": "This kind missed its lab check for levels, sites and ionisation energies, and passed it for the type of doping. The levels were measured by tunnelling in Mo and W dichalcogenides on substrates, while these sheets are free, and are themselves uncertain by 0.1 to 0.35 eV. With spin–orbit shifts added, HSE06's one-electron levels missed 21 measured depths by 0.30 eV on average (14% of the gap, against a mark of 10%), mostly by being shallower, and ordered 87% of clearly different pairs rightly. Its charge transition levels missed 12 by 0.29 eV (15%), the screened hybrid's by 0.27 (14%), and both ordered only 55% rightly. HSE06 had the measured type of doping in 24 of 26 cases, and the site, shape or spin in 10 of 14, some of them measured on thicker crystals, and two hosts' ionisation energies missed by 3% on average. Before doubtful measurements were set aside those were 25 of 29, 10 of 15 and, for three hosts, 6%. No formation energy was checked against a measurement. In r²SCAN+rVV10, and mostly in Mo and W dichalcogenides, a cell about twice as large moved formation energies and levels by 0.02 eV on average (under 1% of the mean energy or gap), though a shallow carrier's can move by 0.2. In that functional VASP repeated 49 formation energies to 0.02 eV on average (0.7% of their mean size), and 99 levels to under 0.01 eV (0.3% of the gap). In 59 cases from across this kind, a search with three times the starts found an HSE06 state that was over 0.1 eV lower (4% of a typical gap) at 10 of 195 charges, by up to 0.85 eV, though at none in a Mo or W dichalcogenide.", "definitions": "A defect counts as named while its guests stay near their sites and no other atom leaves its own by most of a bond. Other defects of the same atoms, such as swaps, weren't searched in full. Charge transition levels are thermodynamic, between the lowest shapes and spins found at each charge, and include the weakly screened energy of charging a sheet in vacuum. Of the band gaps, only the screened hybrid's and G₀W₀'s have that energy too, so a level just beyond another method's edge (a negative depth) can be inside a free sheet's gap. The screened hybrid's depths can be a few tenths of an eV too large, as its gap is mostly wider than G₀W₀'s and lacks spin–orbit coupling. A substrate or a dielectric would narrow the gap, and make donors and acceptors shallower. A carrier spreads over the cell if its mean weight on the outer half of the atoms is over 60% of that on all. A charge that is only such a carrier isn't counted, and a method that doesn't hold a charge has no value for its levels. A defect that is positive at mid-gap acts as a donor, and one that is negative as an acceptor, while a neutral one may still be a deep trap. There two charges are given where a level lies within 0.1 eV, and a neutral defect's spread carrier counts as given up. The screening length is 2π times the in-plane polarisability. One-electron levels are Kohn–Sham eigenvalues above that method's valence band, aligned by the far atoms with no charge correction. They're among the ten bands on either side of the last filled one, less those that spread over the cell. Without spin or spin–orbit coupling each holds two electrons. HSE06's solid reservoirs have r²SCAN+rVV10's cells, which are scaled to its own minimum unless they hold layers, chains or molecules. In a limit that is rich in one of the host's elements, the monolayer sets the other's, and no further compound is considered. A method in which the monolayer is unstable against its elements has no such limits. Heights count from the bent sheet, and nearest atoms are in Å from the defect's middle, with z along the normal. Moments are Hirshfeld's. A small v is a vacancy.", "notes": ["P_S–v_S(+1) has opposed moments in HSE06, which favours them, so it may be a broken-symmetry stand-in for the true spin state. Its largest moment is 0.2 μB there, and 0.0 in r²SCAN+rVV10.", "In r²SCAN+rVV10 the level to the charge +2 lies well inside the valence band, and isn't listed.", "In the screened hybrid the charge +1 is stable over less than 0.15 eV, which is within the method's error."], "host_values": {"lattice_constants_Å": {"HSE06": [3.15], "r²SCAN+rVV10": [3.172], "rev-vdW-DF2": [3.17]}, "bonds_in_HSE06_Å": {"Mo–S": [2.39]}, "band_gap_eV": {"HSE06": 2.22, "screened hybrid": 2.75, "r²SCAN+rVV10": 1.77, "rev-vdW-DF2": 1.73, "r²SCAN+rVV10 with spin–orbit coupling": 1.73, "G₀W₀ from r²SCAN, on HSE06's structure": 2.49}, "valence_band_from_the_vacuum_eV": {"HSE06": -6.38, "screened hybrid": -6.66, "r²SCAN+rVV10": -6.16, "rev-vdW-DF2": -6.16, "r²SCAN+rVV10 with spin–orbit coupling": -6.12}, "static_screening_length_in_r²SCAN+rVV10_Å": 42.2, "formation_energy_eV_per_formula_unit": {"HSE06": -2.92, "r²SCAN+rVV10": -2.78, "rev-vdW-DF2": -2.68}}, "formation_energy_when_neutral_eV": {"from black P and α-S": {"HSE06": 4.86, "r²SCAN+rVV10": 4.9, "rev-vdW-DF2": 4.71}, "on the two limits": "They are lower bounds, since a guest's own compounds with the host's elements may form first, which can raise them by several eV.", "Mo-rich, with P from black P": {"HSE06": 1.94, "r²SCAN+rVV10": 2.13, "rev-vdW-DF2": 2.04}, "S-rich, with P from black P": {"HSE06": 4.86, "r²SCAN+rVV10": 4.9, "rev-vdW-DF2": 4.71}}, "energy_to_part_it_into_its_two_neutral_defects_eV": {"HSE06": 0.13, "r²SCAN+rVV10": 0.13, "rev-vdW-DF2": 0.13}, "charge_with_the_Fermi_level_at_mid_gap": {"HSE06": "-1", "screened hybrid": "-1", "r²SCAN+rVV10": "-1", "rev-vdW-DF2": "-1"}, "charges_stable_within_the_gap": {"HSE06": [0, -1], "screened hybrid": [1, 0, -1]}, "charge_transition_levels": [{"transition": "(+1/0)", "from_the_vacuum_eV": {"HSE06": -6.54, "screened hybrid": -6.54, "r²SCAN+rVV10": -6.4, "rev-vdW-DF2": -6.42, "r²SCAN+rVV10 with spin–orbit coupling": -6.4}, "above_the_valence_band_eV": {"HSE06": -0.17, "screened hybrid": 0.12, "r²SCAN+rVV10": -0.24, "rev-vdW-DF2": -0.26, "r²SCAN+rVV10 with spin–orbit coupling": -0.27}, "below_the_conduction_band_eV": {"HSE06": 2.39, "screened hybrid": 2.63, "r²SCAN+rVV10": 2.01, "rev-vdW-DF2": 1.98, "r²SCAN+rVV10 with spin–orbit coupling": 2.0}}, {"transition": "(0/-1)", "from_the_vacuum_eV": {"HSE06": -5.55, "screened hybrid": -5.54, "r²SCAN+rVV10": -5.5, "rev-vdW-DF2": -5.55, "r²SCAN+rVV10 with spin–orbit coupling": -5.49}, "above_the_valence_band_eV": {"HSE06": 0.83, "screened hybrid": 1.12, "r²SCAN+rVV10": 0.66, "rev-vdW-DF2": 0.61, "r²SCAN+rVV10 with spin–orbit coupling": 0.63}, "below_the_conduction_band_eV": {"HSE06": 1.39, "screened hybrid": 1.63, "r²SCAN+rVV10": 1.1, "rev-vdW-DF2": 1.12, "r²SCAN+rVV10 with spin–orbit coupling": 1.1}}, {"transition": "(-1/-2)", "from_the_vacuum_eV": {"HSE06": -3.74, "screened hybrid": -3.71, "r²SCAN+rVV10": -3.71, "rev-vdW-DF2": -3.67, "r²SCAN+rVV10 with spin–orbit coupling": -3.71}, "above_the_valence_band_eV": {"HSE06": 2.64, "screened hybrid": 2.95, "r²SCAN+rVV10": 2.45, "rev-vdW-DF2": 2.49, "r²SCAN+rVV10 with spin–orbit coupling": 2.41}, "below_the_conduction_band_eV": {"HSE06": -0.42, "screened hybrid": -0.2, "r²SCAN+rVV10": -0.68, "rev-vdW-DF2": -0.77, "r²SCAN+rVV10 with spin–orbit coupling": -0.68}}], "agreement_of_the_methods": "HSE06, r²SCAN+rVV10 and rev-vdW-DF2 agree on the sign of the formation energy from the elements, and span 0.19 eV, or 4% of the largest. HSE06, screened hybrid, r²SCAN+rVV10 and rev-vdW-DF2 agree on its charge at mid-gap. From the vacuum, the 4 functionals' (+1/0) levels span 0.14 eV, or 6% of HSE06's gap. From the vacuum, the 4 functionals' (0/-1) levels span 0.05 eV, or 2% of HSE06's gap. From the vacuum, the 4 functionals' (-1/-2) levels span 0.07 eV, or 3% of HSE06's gap.", "states": [{"charge": 1, "method": "HSE06", "net_spin_μB": 0, "structure": "One P lies 0.06 Å inwards and 0.08 Å sideways from a site of S, with 3 Mo at 2.34, 2.37 and 2.39 Å. A site of S is empty, and around it Mo–Mo is 3.12 (×2) and 3.16 Å, against 3.15 Å in the perfect sheet. The two sites are 3.15 Å apart, in one plane of atoms.", "largest_moments_μB": ["P -0.23", "Mo 0.19", "Mo 0.17", "Mo -0.16", "Mo 0.13"], "Bader_charges_e": ["P -0.40"], "one_electron_levels_in_the_gap_eV": {"HSE06": ["0.46: up, empty, 52% on Mo, 27% on S, 22% on P", "1.48: up, empty, 70% on Mo, 28% on S", "1.64: up, empty, 67% on Mo, 26% on S, 7% on P", "0.49: down, empty, 65% on Mo, 30% on S, 5% on P", "1.75: down, empty, 71% on Mo, 28% on S", "1.86: down, empty, 70% on Mo, 27% on S"], "r²SCAN+rVV10 with spin–orbit coupling": ["0.13 (×2): empty", "1.24 (×2): empty", "1.37 (×2): empty"]}, "charge_correction_eV": 0.76, "nearest_atoms": ["P 0.77 -1.33 1.46", "Mo -0.78 -0.45 -0.05", "Mo 2.35 -0.45 -0.06", "Mo 0.82 -3.23 0.02", "Mo -2.35 2.24 -0.08", "Mo 0.81 2.24 -0.09", "S 0.77 -1.41 -1.58", "S -3.86 1.34 1.51", "S -2.32 -1.36 1.51", "S 0.78 4.01 1.49", "S -2.32 4.01 1.50", "S 2.33 1.34 1.50", "S 3.93 -1.38 1.52", "S -0.76 1.35 -1.59", "S -0.78 -4.13 1.55", "S 2.40 -4.13 1.55"], "next_states_found": [{"higher_by_eV": {"HSE06": 0.07}, "net_spin_μB": 2, "structure": "One P lies 0.06 Å inwards and 0.08 Å sideways from a site of S, with 3 Mo at 2.35, 2.37 and 2.40 Å. A site of S is empty, and around it Mo–Mo is 3.16 (×2) and 3.18 Å, against 3.15 Å in the perfect sheet. The two sites are 3.15 Å apart, in one plane of atoms."}]}, {"charge": 0, "method": "HSE06", "net_spin_μB": 1, "structure": "One P lies 0.11 Å sideways from a site of S, with 3 Mo at 2.35, 2.39 and 2.42 Å. A site of S is empty, and around it Mo–Mo is 3.06 (×2) and 3.08 Å, against 3.15 Å in the perfect sheet. The two sites are 3.14 Å apart, in one plane of atoms.", "largest_moments_μB": ["P 0.23", "Mo 0.19", "Mo 0.17", "Mo 0.11", "Mo 0.10"], "Bader_charges_e": ["P -0.43"], "one_electron_levels_in_the_gap_eV": {"HSE06": ["1.69: up, empty, 71% on Mo, 27% on S", "1.89: up, empty, 70% on Mo, 27% on S", "0.69: down, empty, 55% on Mo, 26% on S, 19% on P", "1.93: down, empty, 71% on Mo, 28% on S", "2.01: down, empty, 69% on Mo, 26% on S, 5% on P"], "r²SCAN+rVV10 with spin–orbit coupling": ["0.31: empty", "1.20: empty", "1.37 (×2): empty", "1.46: empty"]}, "nearest_atoms": ["P 0.76 -1.31 1.48", "Mo -0.77 -0.44 -0.08", "Mo 0.82 -3.22 0.00", "Mo 2.36 -0.47 -0.08", "Mo -2.30 2.21 -0.10", "Mo 0.78 2.20 -0.11", "S 2.31 1.31 1.48", "S -3.83 1.31 1.49", "S 0.77 3.97 1.48", "S -2.29 3.97 1.48", "S -2.31 -1.35 1.49", "S 0.78 -1.42 -1.60", "S 3.92 -1.39 1.51", "S -0.77 -4.12 1.55", "S 2.39 -4.13 1.55", "S -0.76 1.33 -1.66"]}, {"charge": -1, "method": "HSE06", "net_spin_μB": 0, "structure": "One P lies 0.11 Å sideways from a site of S, with 3 Mo at 2.40, 2.42 and 2.46 Å. A site of S is empty, and around it Mo–Mo is 3.04 (×2) and 3.06 Å, against 3.15 Å in the perfect sheet. The two sites are 3.15 Å apart, in one plane of atoms.", "Bader_charges_e": ["P -0.46"], "one_electron_levels_in_the_gap_eV": {"HSE06": ["0.28: filled, 59% on Mo, 28% on S, 14% on P", "2.00: empty, 72% on Mo, 26% on S", "2.07: empty, 69% on Mo, 27% on S"], "r²SCAN+rVV10 with spin–orbit coupling": ["0.25 (×2): filled", "1.46 (×2): empty", "1.55 (×2): empty"]}, "charge_correction_eV": 0.77, "nearest_atoms": ["P 0.76 -1.32 1.52", "Mo 0.80 -3.21 -0.04", "Mo -0.76 -0.45 -0.13", "Mo 2.35 -0.48 -0.09", "Mo -2.28 2.20 -0.12", "Mo 0.76 2.20 -0.12", "S 2.29 1.30 1.48", "S -2.28 -1.33 1.47", "S -3.80 1.31 1.48", "S -2.28 3.96 1.48", "S 0.76 3.96 1.48", "S 3.91 -1.39 1.49", "S 2.37 -4.10 1.52", "S -0.75 -4.10 1.53", "S 0.79 -1.41 -1.64", "S -0.75 1.32 -1.69"]}, {"charge": -2, "method": "HSE06", "net_spin_μB": 1, "structure": "One P lies 0.12 Å sideways from a site of S, with 3 Mo at 2.42 (×2) and 2.46 Å. A site of S is empty, and around it Mo–Mo is 3.05 (×2) and 3.16 Å, against 3.15 Å in the perfect sheet. The two sites are 3.15 Å apart, in one plane of atoms.", "largest_moments_μB": ["Mo 0.59", "Mo 0.59", "Mo -0.21", "Mo -0.10"], "Bader_charges_e": ["P -0.49"], "one_electron_levels_in_the_gap_eV": {"HSE06": ["0.11: up, filled, 60% on Mo, 32% on S, 8% on P", "0.16 (×2): up, filled, 70% on Mo, 27% on S", "0.32: up, filled, 58% on Mo, 28% on S, 14% on P", "1.13: up, filled, 71% on Mo, 27% on S", "0.05: down, filled, 60% on Mo, 29% on S, 11% on P", "0.11: down, filled, 59% on Mo, 36% on S, 5% on P", "0.19 (×2): down, filled, 70% on Mo, 26% on S", "0.61: down, filled, 63% on Mo, 26% on S, 11% on P"], "r²SCAN+rVV10 with spin–orbit coupling": ["0.04 (×2): filled", "0.07: filled", "0.14 (×2): filled", "0.18 (×2): filled", "0.35: filled", "0.54: filled", "1.22: filled"]}, "charge_correction_eV": 3.07, "nearest_atoms": ["P 0.76 -1.31 1.52", "Mo 0.80 -3.21 -0.04", "Mo -0.76 -0.43 -0.13", "Mo 2.37 -0.50 -0.10", "Mo 0.82 2.18 -0.16", "Mo -2.35 2.18 -0.17", "S 2.30 1.28 1.47", "S -2.28 -1.32 1.47", "S -2.30 3.94 1.46", "S 0.77 3.94 1.46", "S -3.83 1.30 1.47", "S 2.37 -4.10 1.53", "S -0.76 -4.10 1.53", "S 3.91 -1.40 1.49", "S 0.79 -1.42 -1.63", "S -0.76 1.33 -1.70"]}], "lowest_neutral_shapes_of_the_search": [{"method": "r²SCAN+rVV10, roughly, in the small cell", "above_the_lowest_eV": 0.0, "net_spin_μB": 1, "structure": "One P lies 0.12 Å sideways from a site of S, with 3 Mo at 2.36, 2.40 and 2.43 Å. A site of S is empty, and around it Mo–Mo is 3.08 (×2) and 3.11 Å, against 3.17 Å in the perfect sheet. The two sites are 3.18 Å apart, in one plane of atoms."}, {"method": "r²SCAN+rVV10, roughly, in the small cell", "above_the_lowest_eV": 1.24, "net_spin_μB": 1, "structure": "One S lies 0.19 Å beyond the sheet's outer plane of atoms, with 1 P at 2.30 Å and 3 Mo at 2.32 and 2.62 (×2) Å. One P lies 0.16 Å outwards and 0.12 Å sideways from a site of S, with 1 S at 2.30 Å and 3 Mo at 2.45 and 2.51 (×2) Å. A site of S is empty, and around it Mo–Mo is 3.03, 3.14 and 3.21 Å, against 3.17 Å in the perfect sheet. A site of S is empty, and around it Mo–Mo is 3.09 and 3.20 (×2) Å, against 3.17 Å in the perfect sheet."}], "run_times": ["r²SCAN+rVV10 single point in our DFT code (48 atoms): 16 s on 4 vCPUs (AMD EPYC).", "r²SCAN+rVV10 rough relaxations of the search, up to eight in turn, in our DFT code, 16 runs (47 atoms): 41 to 1,164 s each on 4 vCPUs (AMD EPYC, Intel Xeon).", "relaxations with a learned potential, and not DFT (47 atoms): 8 s on one shared H100.", "relaxations with the learned potential PET-MAD, and not DFT (47 atoms): 130 s on 16 vCPUs (Intel Xeon).", "r²SCAN+rVV10 single point in our DFT code, 6 runs (107 to 108 atoms): 25 to 144 s each on 16 vCPUs (AMD EPYC, Intel Xeon).", "r²SCAN+rVV10 relaxation in our DFT code, 7 runs (107 atoms): 32 to 268 s each on 16 vCPUs (AMD EPYC, Intel Xeon).", "HSE06 single point in our DFT code (108 atoms): 13 s on one H200.", "HSE06 relaxation in our DFT code, 6 runs (107 atoms): 11 to 26 s each on one H100.", "HSE06 search for a lower electronic state in our DFT code, 4 runs (107 atoms): 31 to 58 s each on one H100.", "r²SCAN+rVV10 search for a lower electronic state in our DFT code, 4 runs (107 atoms): 188 to 536 s each on 16 vCPUs (AMD EPYC, Intel Xeon).", "screened hybrid single point in our DFT code (108 atoms): 22 s on one H200.", "screened hybrid single point with a search for a lower electronic state in our DFT code, 4 runs (107 atoms): 36 to 113 s each on one H100.", "rev-vdW-DF2 single point in our DFT code (108 atoms): 21 s on 16 vCPUs (AMD EPYC).", "rev-vdW-DF2 relaxation with a search for a lower electronic state in our DFT code, 4 runs (107 atoms): 47 to 169 s each on 16 vCPUs (AMD EPYC, Intel Xeon).", "r²SCAN+rVV10 spin–orbit single point in our DFT code (108 atoms): 10 s on one H200.", "r²SCAN+rVV10 spin–orbit single point with a search for a lower electronic state in our DFT code, 4 runs (107 atoms): 15 to 31 s each on one H100."]}